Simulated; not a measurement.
{"formula": "MnAl", "space_group": "P4/mmm", "property": "surface energy and work function", "of": {"face": "(0 0 1)", "terminations": ["Al, with Mn at 1.79 Å beneath it as cut", "Mn, with Al at 1.79 Å beneath it as cut"]}, "method": {"name": "r²SCAN on a slab", "program": "dft", "known_error": "In our r²SCAN tests on four faces of Fe and Ni, work functions were 0.25 to 1.0 eV too low, and Fe's mean surface energy matched measurement; other magnets' are untested."}, "notes": ["The slab was started in the crystal's magnetic order, and no other was tried at the face.", "The surface stress is rough: in our test on one face of a metal, it went from 0.8 to 1.9 N/m with the mesh and the thickness.", "The moments are sizes, for each element's outermost atoms, however deep those lie. Each is within a sphere whose radius is about 0.4 of its atom's shortest bond, so a change in that bond at the face changes the value by that alone.", "The cut breaks 51.5 Mn–Al (2.66 Å) bonds per nm², for the two new faces together.", "The slab's two sides differ, so its energy and stress are their means, and any pair of numbers is in the order of the terminations.", "The slab is bare and stoichiometric. A learned potential (PET-OMat) chose its cut and starting positions, from which r²SCAN relaxed it, with its middle held. A reconstruction may have been missed, and no other thickness was tried.", "The remaining notes are on the crystal's structure and ground state.", "r²SCAN can give a metal moments that are too large, or that the real one lacks, and can choose the wrong order.", "r²SCAN's large moments on Mn made several metals' volumes over 5% too large in our tests."], "values": {"mean_surface_energy_J_per_m2": 2.01, "work_function_eV": [4.34, 3.74], "mean_tensile_surface_stress_averaged_over_directions_N_per_m": 0.1, "outer_atoms_move_out_from_slab_middle_A": [{"Al": -0.1}, {"Mn": -0.03}], "moment_within_spheres_of_topmost_atoms_μB": [{"Mn": 3.02}, {"Mn": 3.81}], "their_moment_within_spheres_in_the_crystal_μB": [{"Mn": 3.16}, {"Mn": 3.16}]}, "structure": {"cell": {"a": 2.786, "c": 3.578}, "sites": [["Mn", "1a", 0, 0, 0], ["Al", "1d", 0.5, 0.5, 0.5]], "relaxed_in": "r²SCAN", "starting_structure": "a calculated one from the Materials Project", "slab": {"atoms": 8, "thickness_A": 14.3, "surface_cell": {"a": 2.79, "b": 2.79, "gamma": 90.0}}}, "ground_state": {"method": "r²SCAN", "program": "dft", "energy_above_hull_meV_per_atom": 0, "magnetic_order": "antiferromagnetic"}, "run_times": {"this_property": ["The learned potential PET-OMat, screening and relaxations of candidate slabs, 3 runs (at most 96 atoms): from 24 s (1 face) to 90 s (12 faces) on 16 vCPUs, summing to 2.3 min.", "r²SCAN relaxation in a fixed cell, 4 runs (spin-polarised, cell with vacuum): from 16 s (8 atoms, 169 k-points, 3 steps) to 4.9 min (16 atoms, 78 k-points, 5 steps) on 16 vCPUs, summing to 7.7 min.", "r²SCAN single point, 3 runs (spin-polarised, cell with vacuum): from 41 s (20 atoms, 120 k-points) to 2.0 min (16 atoms, 160 k-points) on 16 vCPUs (AMD EPYC), summing to 3.5 min.", "r²SCAN single point, 4 runs (spin-polarised): from 17 s (4 atoms, 4,000 k-points) to 89 s (8 atoms, 400 k-points, cell with vacuum) on 4 vCPUs (AMD EPYC), summing to 3.1 min.", "Together these used 3.8 vCPU-hours.", "These runs were for 4 cuts of its faces together."]}}